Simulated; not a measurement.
{"material": "P6₃/mmc V₂AlC(0001) on P4₂/n Nb₃Si(110)", "family": "joints between two conductors", "design": {"substrate": "Nb3Si", "film": "V2AlC", "fit": 1}, "method": "One abrupt interface between two stoichiometric slabs in vacuum, at 0 K, with the film strained to the substrate. Indices are on the axes of each space group's standard setting. Each crystal was relaxed beforehand in r²SCAN+rVV10 in VASP. The learned potential PET-MAD ranked its faces and endings, and with D3 chose the arrangement, and but for magnetic metals and some other magnets set the film's thinning and inner displacements and each slab's far face, which DFT holds as they are. r²SCAN+rVV10 in our DFT code (PAW, 480 eV, dipole correction) relaxed up to 6 Å on each side of the interface, and the same atoms of each slab alone, for up to three pairs of endings. The values are those of the pair with the highest work of separation less the cost of its two cuts, which is the potential's less what the bare slabs gain in DFT.", "check_against_measurements": {"summary": "The works were compared with published values for 30 pairs. The 6 pairs of solid elements, whose values rest on estimated surface energies, were 0.27 J/m² off (root mean square), but the 24 of a metal on a carbide, nitride or boride, mostly measured as liquid drops and then raised by 28% (the median by which the solid metals' calculated surface energies exceed their liquids' measured surface tensions), were 1.3 J/m² too high on average, and their differences hardly beat predicting none (1.15 against 1.26 J/m²). The work functions of 41 faces, nearly all of elements, were 0.31 eV off, and 0.11 eV too low on average. Works between other compounds, and the distance, are unchecked. About a fifth of the library was added after this comparison: most of its magnets, ordered alloys and semimetals, every crystal of over 24 atoms, and those with Pr, Nd or a noble gas.", "properties": {"work of separation": {"bar": "missed, with an error in a change of 1.18 J/m², against a bar of 0.45 and 1.44 for predicting no change", "least_change_taken_as_resolved": "1.45 J/m²"}, "contact potential": {"bar": "missed, with an error in a change of 0.41 eV, against a bar of 0.30 and 0.82 for predicting no change", "least_change_taken_as_resolved": "0.45 eV"}}}, "warnings": ["Only those faces of Nb₃Si that have small cells were tried, so it may have one of lower energy.", "Nothing tests how far the two crystals would react in time, or whether this interface could be grown. Other faces, endings or oxygen contents can give very different values."], "substrate": {"formula": "Nb3Si", "space_group": "P4_2/n", "lattice_lengths_A": [10.206, 10.206, 5.192], "face": "(110)", "cells_in_the_ending": 1, "outer_planes_before_relaxing": "Nb₆, Nb₂ at 0.3 Å, Nb₂ at 1.5 Å, Si₂ at 2.1 Å", "on_the_relaxed_bare_face": "each element's outermost atom lies at a depth of 0.0 Å for Nb and 2.1 Å for Si", "bare_work_function_eV": 4.45}, "film": {"formula": "V2AlC", "space_group": "P6_3/mmc", "lattice_lengths_A": [2.88, 2.88, 13.097], "face": "(0001)", "cells_in_the_ending": 1, "outer_planes_before_relaxing": "V, C at 1.1 Å, V at 2.3 Å", "on_the_relaxed_bare_face": "each element's outermost atom lies at a depth of 0.0 Å for V, 1.0 Å for C and 4.3 Å for Al", "note": "The lattice lengths are the unstrained crystal's, and the bare levels the strained film's.", "bare_work_function_eV": 4.82}, "fit": "10 cells of V₂AlC(0001) on 1 of Nb₃Si(110), with [1-100] along [001], in 74.9 Å² and 144 atoms; the film is strained by +4.1% and +0.2% in the plane and −1.4% along its normal", "values": {"work_of_separation_J_per_m2": 5.06, "shortest_distance_across_A": 2.57, "contact_potential_eV": 0.37}, "standard_errors": {}, "definitions": {"work_of_separation_J_per_m2": "The energy to part the interface into two relaxed slabs, with the film still strained.", "shortest_distance_across_A": "The shortest distance between an atom of the substrate and one of the film.", "contact_potential_eV": "The film's work function less the substrate's, on the bare faces that join."}, "search": ["the learned potential PET-MAD, with D3's dispersion, relaxed 48 placings of 6 pairs of endings, and has a work of separation of 5.80 J/m² for this one", "Nb₃Si ends, before relaxing and in one cell of its face, in Nb₆, Nb₂ at 0.3 Å, Nb₂ at 1.5 Å, Si₂ at 2.1 Å", "V₂AlC ends, before relaxing and in one cell of its face, in V, C at 1.1 Å, V at 2.3 Å"], "other_endings": ["in the same DFT with Nb₃Si ending in Nb₄, Nb₂Si₂ at 0.5 Å, Si₂ at 1.0 Å, Nb₂ at 1.6 Å, which ranks 0.33 J/m² behind: contact potential +1.08 eV and work of separation 4.56 J/m², with a bare work function of 3.74 eV for Nb₃Si and V–Si nearest across (its joined cell's furthest atom, of Si, moved 0.46 Å)", "in the same DFT with Nb₃Si ending in Nb₂, Si₂ at 0.6 Å, Nb₂Si₂ at 1.1 Å, Nb₄ at 1.5 Å, which ranks 0.34 J/m² behind: contact potential +0.73 eV and work of separation 4.74 J/m², with a bare work function of 4.09 eV for Nb₃Si and V–Si nearest across (its joined cell's furthest atom, of Nb, moved 0.85 Å)"], "bonding": "shortest distance across 2.57 Å (V–Nb, the film's atom first); contacts within 1.17 times their covalent radii and 0.7 Å of both atoms' shortest: V–Nb 34.7 per nm² at 2.57–3.30 Å", "structure": {"cell_A": [[5.192, 0.0, 0.0], [0.0, 14.434, 0.0], [0.0, 0.0, 40.32]], "symbols": "Nb Nb Si Si Si Si Nb Nb Nb Nb Nb Nb Nb Nb Nb Nb Nb Nb Si Si Si Si Nb Nb Nb Nb Nb Nb Nb Nb Nb Nb Nb Nb Si Si Si Si Nb Nb Nb Nb Nb Nb Nb Nb Nb Nb Nb Nb Si Si Si Si Nb Nb Nb Nb Nb Nb Nb Nb Nb Nb Al V C V Al V C V Al V C V Al V C V Al V C V Al V C V Al V C V Al V C V Al V C V Al V C V Al V C V Al V C V Al V C V Al V C V Al V C V Al V C V Al V C V Al V C V Al V C V Al V C V", "substrate_atoms": 64, "positions_from_the_learned_potential_A": [[5.0, 3.41, 7.34], [2.79, 10.63, 7.34], [3.64, 1.24, 7.35], [4.15, 8.45, 7.35], [1.37, 5.52, 7.8], [1.23, 12.74, 7.8], [1.09, 0.95, 8.04], [1.51, 8.17, 8.03], [4.0, 6.04, 8.23], [3.79, 13.26, 8.23], [2.59, 3.42, 8.64], [0.01, 10.64, 8.64], [0.14, 3.82, 9.97], [2.45, 11.04, 9.97], [4.04, 1.19, 10.02], [3.75, 8.41, 10.02], [1.43, 6.34, 10.34], [1.17, 13.56, 10.33], [1.48, 1.69, 10.48], [1.11, 8.91, 10.48], [4.05, 5.96, 10.85], [3.74, 13.18, 10.85], [2.79, 3.7, 11.53], [5.0, 10.92, 11.53], [2.67, 0.69, 12.62], [5.12, 7.91, 12.62], [0.17, 2.3, 12.7], [2.42, 9.51, 12.7], [2.42, 12.14, 12.88], [0.17, 4.92, 12.88], [5.12, 13.74, 12.96], [2.67, 6.52, 12.96], [5.02, 10.74, 14.1], [2.77, 3.52, 14.1], [3.74, 8.5, 14.71], [4.05, 1.28, 14.71], [1.14, 12.75, 15.12], [1.45, 5.53, 15.12], [1.19, 8.15, 15.26], [1.4, 0.92, 15.26], [3.78, 13.28, 15.38], [4.01, 6.06, 15.39], [2.55, 10.68, 15.79], [0.05, 3.45, 15.79], [0.04, 10.88, 17.04], [2.55, 3.67, 17.04], [4.07, 8.29, 17.36], [3.77, 1.03, 17.35], [1.23, 13.43, 17.56], [1.3, 6.29, 17.54], [1.57, 8.94, 17.7], [1.1, 1.66, 17.71], [3.78, 12.83, 17.89], [3.91, 5.71, 17.93], [2.67, 10.75, 19.37], [5.07, 3.55, 19.17], [2.66, 7.71, 19.83], [5.12, 0.66, 19.86], [0.07, 9.24, 19.82], [2.51, 2.12, 19.84], [2.49, 4.85, 19.9], [0.05, 12.11, 19.9], [5.18, 6.35, 20.0], [2.59, 13.72, 19.98], [2.22, 14.19, 32.98], [1.34, 1.19, 30.79], [0.47, 14.18, 29.7], [2.19, 14.18, 28.59], [1.31, 1.19, 26.46], [2.2, 14.18, 24.34], [0.46, 14.18, 23.27], [1.32, 1.17, 22.16], [2.22, 2.64, 32.98], [1.34, 4.08, 30.79], [0.47, 2.63, 29.7], [2.19, 2.63, 28.59], [1.31, 4.08, 26.46], [2.18, 2.64, 24.32], [0.45, 2.62, 23.22], [1.28, 4.08, 22.11], [4.82, 1.2, 32.98], [3.93, 2.63, 30.79], [3.06, 1.19, 29.7], [4.79, 1.19, 28.59], [3.91, 2.63, 26.46], [4.78, 1.19, 24.33], [3.06, 1.21, 23.24], [3.91, 2.66, 22.08], [2.22, 5.53, 32.98], [1.34, 6.96, 30.79], [0.47, 5.52, 29.7], [2.19, 5.52, 28.59], [1.31, 6.96, 26.46], [2.2, 5.51, 24.32], [0.46, 5.53, 23.25], [1.35, 6.99, 22.15], [4.82, 4.08, 32.98], [3.93, 5.52, 30.79], [3.06, 4.08, 29.7], [4.79, 4.08, 28.59], [3.91, 5.52, 26.46], [4.78, 4.07, 24.31], [3.03, 4.07, 23.22], [3.91, 5.55, 22.15], [2.22, 8.41, 32.98], [1.34, 9.85, 30.79], [0.47, 8.41, 29.7], [2.19, 8.41, 28.59], [1.31, 9.85, 26.46], [2.2, 8.43, 24.32], [0.48, 8.44, 23.23], [1.34, 9.89, 22.06], [4.82, 6.97, 32.98], [3.93, 8.41, 30.79], [3.06, 6.97, 29.7], [4.79, 6.96, 28.59], [3.91, 8.41, 26.46], [4.8, 6.97, 24.32], [3.07, 6.98, 23.26], [3.93, 8.43, 22.12], [2.22, 11.3, 32.98], [1.34, 12.74, 30.79], [0.47, 11.3, 29.7], [2.19, 11.3, 28.59], [1.31, 12.74, 26.46], [2.2, 11.28, 24.31], [0.45, 11.29, 23.23], [1.32, 12.76, 22.16], [4.82, 9.86, 32.98], [3.93, 11.29, 30.79], [3.06, 9.85, 29.7], [4.79, 9.85, 28.59], [3.91, 11.29, 26.46], [4.79, 9.85, 24.31], [3.07, 9.86, 23.21], [3.91, 11.31, 22.07], [4.82, 12.74, 32.98], [3.93, 14.18, 30.79], [3.06, 12.74, 29.7], [4.79, 12.74, 28.59], [3.91, 14.18, 26.46], [4.79, 12.72, 24.33], [3.06, 12.73, 23.26], [3.9, 14.19, 22.16]], "relaxed_positions_A": [[5.0, 3.41, 7.34], [2.79, 10.63, 7.34], [3.64, 1.24, 7.35], [4.15, 8.45, 7.35], [1.37, 5.52, 7.8], [1.23, 12.74, 7.8], [1.09, 0.95, 8.04], [1.51, 8.17, 8.03], [4.0, 6.04, 8.23], [3.79, 13.26, 8.23], [2.59, 3.42, 8.64], [0.01, 10.64, 8.64], [0.14, 3.82, 9.97], [2.45, 11.04, 9.97], [4.04, 1.19, 10.02], [3.75, 8.41, 10.02], [1.43, 6.34, 10.34], [1.17, 13.56, 10.33], [1.48, 1.69, 10.48], [1.11, 8.91, 10.48], [4.05, 5.96, 10.85], [3.74, 13.18, 10.85], [2.79, 3.7, 11.53], [5.0, 10.92, 11.53], [2.67, 0.69, 12.62], [5.12, 7.91, 12.62], [0.17, 2.3, 12.7], [2.42, 9.51, 12.7], [2.42, 12.14, 12.88], [0.17, 4.92, 12.88], [5.12, 13.74, 12.96], [2.67, 6.52, 12.96], [5.02, 10.74, 14.1], [2.77, 3.52, 14.1], [3.74, 8.5, 14.71], [4.05, 1.28, 14.71], [1.14, 12.75, 15.12], [1.45, 5.53, 15.12], [1.18, 8.15, 15.26], [1.42, 0.92, 15.26], [3.78, 13.27, 15.39], [4.01, 6.06, 15.39], [2.57, 10.7, 15.81], [0.03, 3.47, 15.79], [0.05, 10.89, 17.06], [2.54, 3.67, 17.04], [4.08, 8.29, 17.38], [3.72, 1.04, 17.35], [1.28, 13.44, 17.58], [1.28, 6.27, 17.56], [1.57, 8.92, 17.7], [1.05, 1.68, 17.7], [3.83, 12.86, 17.92], [3.89, 5.71, 17.94], [2.68, 10.75, 19.31], [5.04, 3.55, 19.18], [2.66, 7.7, 19.84], [5.1, 0.61, 19.85], [0.09, 9.24, 19.85], [2.47, 2.1, 19.85], [2.44, 4.82, 19.89], [0.07, 12.05, 19.92], [5.15, 6.34, 20.02], [2.62, 13.68, 20.01], [2.21, 14.13, 33.0], [1.32, 1.13, 30.82], [0.45, 14.12, 29.72], [2.18, 14.12, 28.62], [1.3, 1.13, 26.48], [2.2, 14.12, 24.37], [0.46, 14.12, 23.29], [1.31, 1.1, 22.17], [2.21, 2.58, 33.0], [1.32, 4.02, 30.82], [0.45, 2.58, 29.72], [2.18, 2.58, 28.62], [1.3, 4.02, 26.48], [2.18, 2.58, 24.34], [0.45, 2.56, 23.23], [1.28, 4.01, 22.11], [4.8, 1.14, 33.0], [3.92, 2.57, 30.82], [3.05, 1.13, 29.72], [4.78, 1.13, 28.62], [3.89, 2.57, 26.48], [4.77, 1.14, 24.35], [3.06, 1.15, 23.25], [3.91, 2.59, 22.09], [2.21, 5.47, 33.0], [1.32, 6.9, 30.82], [0.45, 5.46, 29.72], [2.18, 5.46, 28.62], [1.3, 6.91, 26.48], [2.19, 5.45, 24.35], [0.47, 5.46, 23.25], [1.36, 6.95, 22.17], [4.8, 4.02, 33.0], [3.92, 5.46, 30.82], [3.05, 4.02, 29.72], [4.78, 4.02, 28.62], [3.89, 5.46, 26.48], [4.78, 4.01, 24.34], [3.03, 4.01, 23.22], [3.91, 5.5, 22.16], [2.21, 8.35, 33.0], [1.32, 9.79, 30.82], [0.45, 8.35, 29.72], [2.18, 8.35, 28.62], [1.3, 9.79, 26.48], [2.2, 8.36, 24.35], [0.48, 8.37, 23.25], [1.34, 9.82, 22.09], [4.8, 6.91, 33.0], [3.92, 8.35, 30.82], [3.05, 6.91, 29.72], [4.78, 6.91, 28.62], [3.89, 8.35, 26.48], [4.8, 6.9, 24.36], [3.08, 6.93, 23.29], [3.94, 8.36, 22.16], [2.21, 11.24, 33.0], [1.32, 12.68, 30.82], [0.45, 11.24, 29.72], [2.18, 11.24, 28.62], [1.3, 12.68, 26.48], [2.2, 11.21, 24.34], [0.45, 11.24, 23.24], [1.33, 12.7, 22.19], [4.8, 9.8, 33.0], [3.92, 11.24, 30.82], [3.05, 9.79, 29.72], [4.78, 9.79, 28.62], [3.89, 11.24, 26.48], [4.79, 9.79, 24.34], [3.07, 9.8, 23.22], [3.93, 11.25, 22.1], [4.8, 12.68, 33.0], [3.92, 14.12, 30.82], [3.05, 12.68, 29.72], [4.78, 12.68, 28.62], [3.89, 14.12, 26.48], [4.79, 12.66, 24.37], [3.06, 12.66, 23.28], [3.91, 14.12, 22.18]], "largest_force_eV_per_A": 0.06}, "run_times": ["structure search with the learned potential PET-MAD and D3 (144 atoms): 283 s on 16 vCPUs (AMD EPYC).", "r²SCAN+rVV10 relaxation of a slab in our DFT code, 7 runs (64 to 144 atoms): 64 to 741 s each on 16 vCPUs (AMD EPYC, Intel Xeon).", "r²SCAN+rVV10 single point of a slab in our DFT code, 7 runs (64 to 144 atoms): 50 to 375 s each on 16 vCPUs (Intel Xeon)."]}